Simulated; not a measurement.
{"material": "amorphous Zn₀.₆Si₀.₄O₁.₄ on 4H-SiC", "family": "amorphous insulators on GaN and silicon carbide", "design": {"channel": "4H-SiC", "host": "Zn", "guest": "Si", "share": 0.4, "nitrogen": 0}, "what": "one periodic stack of amorphous Zn₀.₆Si₀.₄O₁.₄ and 4H-SiC(0001), with two interfaces", "formula": "Zn30C120H24O82Si140", "method": "Quenched from the melt with the learned potential PET-MAD, and partly relaxed in r²SCAN with the channel's inner planes held. The barriers use this stack's line-up, HSE06 edges for the channel, and dielectric-dependent PBE0 edges for the vibrating glass. The channel is two mirrored halves, whose backs are capped with hydrogen and face each other across a gap.", "check_against_measurements": {"summary": "Barriers for holes were compared with 18 photoemission values from three groups, mostly of simple oxides on GaN. A change of insulator within one group's values was 0.63 eV off, against 1.03 eV for predicting no change, but among the metal oxides alone it was hardly better than predicting no change. Barriers for electrons failed the same check (1.6 eV off, no better than no change), and oxynitrides, the interface's own dipole and the other properties are unchecked.", "properties": {"barrier for holes": {"bar": "missed, with an error in a change of 0.63 eV, where 0.5 was allowed and predicting no change gives 1.03", "least_change_taken_as_resolved": "0.65 eV"}}, "failed": {"barrier for electrons": "an error in a change of 1.63 eV, against a bar of 0.50 and 1.60 for predicting no change"}}, "known_limit": "Against 12 measured cases on GaN and SiC, ten of this method's conduction edges were within about 0.8 eV, as often high as low. MgO's was about 3 eV too low, and that of an oxide of Al and Ti 1.5 eV too high. So a change in the barrier for electrons between insulators was no better than predicting none.", "caveats": ["By our own rule, a cell is partly crystallised if its cations' strongest Bragg peak is over half a perfect crystal's. Glassy ones have 0.15 to 0.4 of it, and some lie between.", "The hybrid's gaps of these glasses can miss those of real films by about 2 eV either way. Silica's is 9.9 eV against a measured 8.9 (Afanas'ev and Stesmans, 2000), and MgO's barriers on GaN are 2.3 eV for holes and 0.1 for electrons, against a measured 1.2 and 2.8 (Supardan and colleagues, 2019)."], "quench_ps": 14.7, "partly_crystallised": false, "strongest_bragg_peak_of_the_cations": 0.207, "barriers_ev": {"electrons": 0.524, "holes": 2.231}, "r2scan_gap_at_one_k_point_ev": 1.817, "largest_force_left_ev_angstrom": 0.175, "structure_from_learned_potential": {"lattice_angstrom": [[9.228, 5.328, 0.0], [-9.228, 5.328, 0.0], [0.0, 0.0, 47.873]], "sites_fractional": [["Si", 0.0006, 0.5019, 0.57], ["Si", 0.169, 0.8387, 0.5733], ["Si", 0.0031, 0.009, 0.5726], ["Si", 0.1669, 0.3381, 0.5711], ["Si", 0.3314, 0.6679, 0.5724], ["Si", 0.3361, 0.1724, 0.5737], ["Si", 0.5013, 0.5041, 0.5726], ["Si", 0.6681, 0.8381, 0.5728], ["Si", 0.5002, 0.0032, 0.5729], ["Si", 0.6658, 0.3356, 0.5731], ["Si", 0.8366, 0.675, 0.5734], ["Si", 0.8342, 0.17, 0.5743], ["C", 0.1675, 0.671, 0.5589], ["C", 0.3345, 0.0041, 0.5598], ["C", 0.1699, 0.1728, 0.5594], ["C", 0.3351, 0.5041, 0.559], ["C", 0.499, 0.8346, 0.5602], ["C", 0.5018, 0.3378, 0.5596], ["C", 0.6688, 0.6709, 0.5599], ["C", 0.8336, 0.0037, 0.5596], ["C", 0.6673, 0.1696, 0.5601], ["C", 0.8335, 0.5045, 0.5603], ["C", 0.0025, 0.8393, 0.5599], ["C", 0.9992, 0.3348, 0.5584], ["Si", 0.1671, 0.6678, 0.5196], ["Si", 0.3334, 0.0007, 0.5203], ["Si", 0.1673, 0.1677, 0.52], ["Si", 0.3337, 0.5006, 0.5197], ["Si", 0.4996, 0.8334, 0.5202], ["Si", 0.5001, 0.3338, 0.5202], ["Si", 0.6673, 0.6675, 0.5202], ["Si", 0.8333, 0.0007, 0.5202], ["Si", 0.6667, 0.1671, 0.5204], ["Si", 0.8329, 0.5007, 0.5201], ["Si", 0.0004, 0.8344, 0.5202], ["Si", 0.9994, 0.3328, 0.5195], ["C", 0.1667, 0.5, 0.5068], ["C", 0.3333, 0.8333, 0.5068], ["C", 0.1667, 1.0, 0.5068], ["C", 0.3333, 0.3333, 0.5068], ["C", 0.5, 0.6667, 0.5068], ["C", 0.5, 0.1667, 0.5068], ["C", 0.6667, 0.5, 0.5068], ["C", 0.8333, 0.8333, 0.5068], ["C", 0.6667, 1.0, 0.5068], ["C", 0.8333, 0.3333, 0.5068], ["C", 0.0, 0.6667, 0.5068], ["C", 0.0, 0.1667, 0.5068], ["Si", 0.1667, 0.5, 0.4672], ["Si", 0.3333, 0.8333, 0.4672], ["Si", 0.1667, 1.0, 0.4672], ["Si", 0.3333, 0.3333, 0.4672], ["Si", 0.5, 0.6667, 0.4672], ["Si", 0.5, 0.1667, 0.4672], ["Si", 0.6667, 0.5, 0.4672], ["Si", 0.8333, 0.8333, 0.4672], ["Si", 0.6667, 1.0, 0.4672], ["Si", 0.8333, 0.3333, 0.4672], ["Si", 0.0, 0.6667, 0.4672], ["Si", 0.0, 0.1667, 0.4672], ["C", 0.1667, 0.6667, 0.4541], ["C", 0.3333, 0.0, 0.4541], ["C", 0.1667, 0.1667, 0.4541], ["C", 0.3333, 0.5, 0.4541], ["C", 0.5, 0.8333, 0.4541], ["C", 0.5, 0.3333, 0.4541], ["C", 0.6667, 0.6667, 0.4541], ["C", 0.8333, 0.0, 0.4541], ["C", 0.6667, 0.1667, 0.4541], ["C", 0.8333, 0.5, 0.4541], ["C", 0.0, 0.8333, 0.4541], ["C", 0.0, 0.3333, 0.4541], ["Si", 0.1667, 0.6667, 0.4146], ["Si", 0.3333, 0.0, 0.4146], ["Si", 0.1667, 0.1667, 0.4146], ["Si", 0.3333, 0.5, 0.4146], ["Si", 0.5, 0.8333, 0.4146], ["Si", 0.5, 0.3333, 0.4146], ["Si", 0.6667, 0.6667, 0.4146], ["Si", 0.8333, 0.0, 0.4146], ["Si", 0.6667, 0.1667, 0.4146], ["Si", 0.8333, 0.5, 0.4146], ["Si", 0.0, 0.8333, 0.4146], ["Si", 0.0, 0.3333, 0.4146], ["C", 1.0, 0.5, 0.4016], ["C", 0.1667, 0.8333, 0.4016], ["C", 0.0, 0.0, 0.4016], ["C", 0.1667, 0.3333, 0.4016], ["C", 0.3333, 0.6667, 0.4016], ["C", 0.3333, 0.1667, 0.4016], ["C", 0.5, 0.5, 0.4016], ["C", 0.6667, 0.8333, 0.4016], ["C", 0.5, 1.0, 0.4016], ["C", 0.6667, 0.3333, 0.4016], ["C", 0.8333, 0.6667, 0.4016], ["C", 0.8333, 0.1667, 0.4016], ["Si", 1.0, 0.5, 0.3621], ["Si", 0.1667, 0.8333, 0.3621], ["Si", 0.0, 0.0, 0.3621], ["Si", 0.1667, 0.3333, 0.3621], ["Si", 0.3333, 0.6667, 0.3621], ["Si", 0.3333, 0.1667, 0.3621], ["Si", 0.5, 0.5, 0.3621], ["Si", 0.6667, 0.8333, 0.3621], ["Si", 0.5, 1.0, 0.3621], ["Si", 0.6667, 0.3333, 0.3621], ["Si", 0.8333, 0.6667, 0.3621], ["Si", 0.8333, 0.1667, 0.3621], ["C", 0.1667, 0.6667, 0.3489], ["C", 0.3333, 0.0, 0.3489], ["C", 0.1667, 0.1667, 0.3489], ["C", 0.3333, 0.5, 0.3489], ["C", 0.5, 0.8333, 0.3489], ["C", 0.5, 0.3333, 0.3489], ["C", 0.6667, 0.6667, 0.3489], ["C", 0.8333, 0.0, 0.3489], ["C", 0.6667, 0.1667, 0.3489], ["C", 0.8333, 0.5, 0.3489], ["C", 0.0, 0.8333, 0.3489], ["C", 0.0, 0.3333, 0.3489], ["H", 0.1667, 0.6667, 0.3265], ["H", 0.3333, 0.0, 0.3265], ["H", 0.1667, 0.1667, 0.3265], ["H", 0.3333, 0.5, 0.3265], ["H", 0.5, 0.8333, 0.3265], ["H", 0.5, 0.3333, 0.3265], ["H", 0.6667, 0.6667, 0.3265], ["H", 0.8333, 0.0, 0.3265], ["H", 0.6667, 0.1667, 0.3265], ["H", 0.8333, 0.5, 0.3265], ["H", 0.0, 0.8333, 0.3265], ["H", 0.0, 0.3333, 0.3265], ["Si", 0.9986, 0.5018, 0.9993], ["Si", 0.1674, 0.8423, 0.9993], ["Si", 0.9907, 0.9969, 0.9997], ["Si", 0.1661, 0.3325, 0.0007], ["Si", 0.3308, 0.6671, 1.0], ["Si", 0.3306, 0.1698, 0.0023], ["Si", 0.4985, 0.501, 0.0028], ["Si", 0.6628, 0.8347, 0.0014], ["Si", 0.5031, 0.0004, 0.0016], ["Si", 0.6568, 0.3228, 0.9994], ["Si", 0.8293, 0.6651, 0.0004], ["Si", 0.8347, 0.1706, 0.9983], ["C", 0.1653, 0.6713, 0.0119], ["C", 0.3346, 0.0035, 0.013], ["C", 0.1601, 0.1632, 0.0135], ["C", 0.3308, 0.5009, 0.0138], ["C", 0.4954, 0.8312, 0.0139], ["C", 0.4991, 0.3342, 0.0143], ["C", 0.6654, 0.6675, 0.0138], ["C", 0.8297, 0.0019, 0.0133], ["C", 0.6678, 0.167, 0.0137], ["C", 0.8271, 0.4952, 0.0115], ["C", 0.9972, 0.833, 0.0126], ["C", 0.0017, 0.3368, 0.0124], ["Si", 0.1665, 0.6676, 0.0522], ["Si", 0.3333, 0.0003, 0.0528], ["Si", 0.1648, 0.1657, 0.0529], ["Si", 0.3325, 0.5003, 0.0531], ["Si", 0.4992, 0.8329, 0.053], ["Si", 0.5005, 0.3335, 0.0533], ["Si", 0.6668, 0.6669, 0.0531], ["Si", 0.8329, 0.0009, 0.0525], ["Si", 0.6675, 0.1671, 0.0528], ["Si", 0.8319, 0.4985, 0.0521], ["Si", 0.9996, 0.8333, 0.0525], ["Si", 0.0003, 0.3338, 0.0522], ["C", 0.1667, 0.5, 0.0656], ["C", 0.3333, 0.8333, 0.0656], ["C", 0.1667, 1.0, 0.0656], ["C", 0.3333, 0.3333, 0.0656], ["C", 0.5, 0.6667, 0.0656], ["C", 0.5, 0.1667, 0.0656], ["C", 0.6667, 0.5, 0.0656], ["C", 0.8333, 0.8333, 0.0656], ["C", 0.6667, 1.0, 0.0656], ["C", 0.8333, 0.3333, 0.0656], ["C", 0.0, 0.6667, 0.0656], ["C", 0.0, 0.1667, 0.0656], ["Si", 0.1667, 0.5, 0.1052], ["Si", 0.3333, 0.8333, 0.1052], ["Si", 0.1667, 1.0, 0.1052], ["Si", 0.3333, 0.3333, 0.1052], ["Si", 0.5, 0.6667, 0.1052], ["Si", 0.5, 0.1667, 0.1052], ["Si", 0.6667, 0.5, 0.1052], ["Si", 0.8333, 0.8333, 0.1052], ["Si", 0.6667, 1.0, 0.1052], ["Si", 0.8333, 0.3333, 0.1052], ["Si", 0.0, 0.6667, 0.1052], ["Si", 0.0, 0.1667, 0.1052], ["C", 0.1667, 0.6667, 0.1184], ["C", 0.3333, 0.0, 0.1184], ["C", 0.1667, 0.1667, 0.1184], ["C", 0.3333, 0.5, 0.1184], ["C", 0.5, 0.8333, 0.1184], ["C", 0.5, 0.3333, 0.1184], ["C", 0.6667, 0.6667, 0.1184], ["C", 0.8333, 0.0, 0.1184], ["C", 0.6667, 0.1667, 0.1184], ["C", 0.8333, 0.5, 0.1184], ["C", 0.0, 0.8333, 0.1184], ["C", 0.0, 0.3333, 0.1184], ["Si", 0.1667, 0.6667, 0.1578], ["Si", 0.3333, 0.0, 0.1578], ["Si", 0.1667, 0.1667, 0.1578], ["Si", 0.3333, 0.5, 0.1578], ["Si", 0.5, 0.8333, 0.1578], ["Si", 0.5, 0.3333, 0.1578], ["Si", 0.6667, 0.6667, 0.1578], ["Si", 0.8333, 0.0, 0.1578], ["Si", 0.6667, 0.1667, 0.1578], ["Si", 0.8333, 0.5, 0.1578], ["Si", 0.0, 0.8333, 0.1578], ["Si", 0.0, 0.3333, 0.1578], ["C", 1.0, 0.5, 0.1708], ["C", 0.1667, 0.8333, 0.1708], ["C", 0.0, 0.0, 0.1708], ["C", 0.1667, 0.3333, 0.1708], ["C", 0.3333, 0.6667, 0.1708], ["C", 0.3333, 0.1667, 0.1708], ["C", 0.5, 0.5, 0.1708], ["C", 0.6667, 0.8333, 0.1708], ["C", 0.5, 1.0, 0.1708], ["C", 0.6667, 0.3333, 0.1708], ["C", 0.8333, 0.6667, 0.1708], ["C", 0.8333, 0.1667, 0.1708], ["Si", 1.0, 0.5, 0.2104], ["Si", 0.1667, 0.8333, 0.2104], ["Si", 0.0, 0.0, 0.2104], ["Si", 0.1667, 0.3333, 0.2104], ["Si", 0.3333, 0.6667, 0.2104], ["Si", 0.3333, 0.1667, 0.2104], ["Si", 0.5, 0.5, 0.2104], ["Si", 0.6667, 0.8333, 0.2104], ["Si", 0.5, 1.0, 0.2104], ["Si", 0.6667, 0.3333, 0.2104], ["Si", 0.8333, 0.6667, 0.2104], ["Si", 0.8333, 0.1667, 0.2104], ["C", 0.1667, 0.6667, 0.2236], ["C", 0.3333, 0.0, 0.2236], ["C", 0.1667, 0.1667, 0.2236], ["C", 0.3333, 0.5, 0.2236], ["C", 0.5, 0.8333, 0.2236], ["C", 0.5, 0.3333, 0.2236], ["C", 0.6667, 0.6667, 0.2236], ["C", 0.8333, 0.0, 0.2236], ["C", 0.6667, 0.1667, 0.2236], ["C", 0.8333, 0.5, 0.2236], ["C", 0.0, 0.8333, 0.2236], ["C", 0.0, 0.3333, 0.2236], ["H", 0.1667, 0.6667, 0.2459], ["H", 0.3333, 0.0, 0.2459], ["H", 0.1667, 0.1667, 0.2459], ["H", 0.3333, 0.5, 0.2459], ["H", 0.5, 0.8333, 0.2459], ["H", 0.5, 0.3333, 0.2459], ["H", 0.6667, 0.6667, 0.2459], ["H", 0.8333, 0.0, 0.2459], ["H", 0.6667, 0.1667, 0.2459], ["H", 0.8333, 0.5, 0.2459], ["H", 0.0, 0.8333, 0.2459], ["H", 0.0, 0.3333, 0.2459], ["O", 0.1221, 0.4669, 0.6514], ["Si", 0.9326, 0.6325, 0.7911], ["Zn", 0.9245, 0.1584, 0.6398], ["O", 0.5763, 0.1622, 0.6517], ["O", 0.4836, 0.696, 0.874], ["Zn", 0.8919, 0.2791, 0.7876], ["O", 0.5313, 0.5748, 0.7219], ["Zn", 0.1343, 0.5266, 0.7843], ["O", 0.4537, 0.5773, 0.8124], ["O", 0.389, 0.0534, 0.9299], ["O", 0.3387, 0.913, 0.6531], ["O", 0.5182, 0.0059, 0.9678], ["O", 0.2752, 0.6392, 0.7587], ["O", 0.622, 0.6802, 0.6508], ["O", 0.7912, 0.9181, 0.8339], ["O", 0.0438, 0.3338, 0.7564], ["Zn", 0.1945, 0.1331, 0.6319], ["Zn", 0.8403, 0.7588, 0.8416], ["O", 0.165, 0.7812, 0.9161], ["Si", 0.9058, 0.6201, 0.7249], ["O", 0.1908, 0.3276, 0.966], ["Si", 0.5751, 0.4579, 0.7317], ["Zn", 0.6386, 0.7647, 0.7315], ["O", 0.8354, 0.1768, 0.6075], ["O", 0.8993, 0.173, 0.8645], ["O", 0.1816, 0.276, 0.8722], ["O", 0.4981, 0.9953, 0.6067], ["Si", 0.5101, 0.5168, 0.64], ["O", 0.3448, 0.1815, 0.6071], ["Si", 0.7767, 0.0055, 0.8606], ["O", 0.0867, 0.1269, 0.731], ["O", 0.074, 0.4586, 0.8767], ["O", 0.1701, 0.8358, 0.6073], ["O", 0.6803, 0.6271, 0.8674], ["Zn", 0.2883, 0.3723, 0.8068], ["Si", 0.5379, 0.059, 0.7993], ["O", 0.2472, 0.2642, 0.7723], ["O", 0.4213, 0.1652, 0.8746], ["Zn", 0.5029, 0.5109, 0.846], ["O", 0.7106, 0.1152, 0.7949], ["O", 0.5753, 0.912, 0.653], ["O", 0.362, 0.4808, 0.655], ["Si", 0.2145, 0.9369, 0.9319], ["O", 0.9603, 0.0989, 0.7833], ["O", 0.1403, 0.0271, 0.9204], ["O", 0.8459, 0.1839, 0.9651], ["Si", 0.6683, 0.843, 0.6405], ["O", 0.0738, 0.6824, 0.6536], ["O", 0.3921, 0.3016, 0.8317], ["Zn", 0.8019, 0.8222, 0.9457], ["O", 0.5431, 0.3934, 0.6507], ["O", 0.2456, 0.7476, 0.8482], ["O", 0.3357, 0.1951, 0.9684], ["O", 0.0858, 0.7579, 0.8055], ["Si", 0.4979, 0.9982, 0.6402], ["O", 0.668, 0.3428, 0.6071], ["Si", 0.3438, 0.338, 0.9536], ["O", 0.8046, 0.6463, 0.8072], ["O", 0.8202, 0.6668, 0.966], ["Zn", 0.1557, 0.5134, 0.729], ["O", 0.9971, 0.5403, 0.7148], ["Zn", 0.1664, 0.6599, 0.9453], ["Zn", 0.8381, 0.543, 0.9421], ["Si", 0.5473, 0.1321, 0.9453], ["O", 0.2033, 0.41, 0.7009], ["O", 0.329, 0.6631, 0.9651], ["O", 0.8435, 0.6847, 0.6079], ["Zn", 0.4395, 0.7287, 0.782], ["Zn", 0.959, 0.9346, 0.7181], ["O", 0.4793, 0.4874, 0.968], ["Zn", 0.1723, 0.5423, 0.8426], ["O", 0.6511, 0.825, 0.9678], ["O", 0.9997, 0.5136, 0.9651], ["O", 0.6654, 0.8393, 0.6068], ["O", 0.1122, 0.9459, 0.6516], ["Si", 0.2018, 0.3881, 0.6674], ["O", 0.4698, 0.8856, 0.8076], ["Si", 0.3897, 0.1534, 0.8407], ["Zn", 0.4601, 0.8187, 0.8461], ["Zn", 0.4917, 0.669, 0.946], ["O", 0.6213, 0.0019, 0.8622], ["O", 0.0157, 0.5026, 0.605], ["O", 0.524, 0.1431, 0.8274], ["Zn", 0.4139, 0.2285, 0.7651], ["O", 0.1772, 0.8647, 0.9648], ["Zn", 0.0419, 0.1328, 0.9375], ["Si", 0.1747, 0.8417, 0.6422], ["O", 0.626, 0.2888, 0.9647], ["Si", 0.6372, 0.7278, 0.8868], ["O", 0.4992, 0.5131, 0.6065], ["O", 0.9342, 0.6656, 0.7582], ["Si", 0.0472, 0.2931, 0.8811], ["O", 0.64, 0.7845, 0.7727], ["O", 0.7707, 0.8996, 0.8868], ["O", 0.0116, 0.7549, 0.8584], ["Si", 0.1577, 0.5006, 0.6183], ["O", 0.9337, 0.4812, 0.7948], ["O", 0.6375, 0.6925, 0.9202], ["Zn", 0.7677, 0.9587, 0.7931], ["O", 0.9714, 0.9841, 0.9655], ["O", 0.8299, 0.9457, 0.6528], ["O", 0.5718, 0.44, 0.766], ["Si", 0.6426, 0.3258, 0.6407], ["Si", 0.0793, 0.1995, 0.7611], ["O", 0.7353, 0.4948, 0.7209], ["O", 0.0074, 0.2539, 0.9145], ["Zn", 0.2678, 0.2814, 0.7152], ["Zn", 0.5717, 0.1228, 0.8827], ["O", 0.362, 0.3511, 0.9215], ["Zn", 0.9285, 0.8613, 0.6319], ["O", 0.8818, 0.4736, 0.9121], ["O", 0.9452, 0.7645, 0.7083], ["O", 0.1625, 0.36, 0.6056], ["Zn", 0.9148, 0.582, 0.6295], ["O", 0.2392, 0.9972, 0.8358], ["O", 0.8822, 0.2338, 0.6742], ["O", 0.7975, 0.4314, 0.6546], ["O", 0.1323, 0.4088, 0.8148], ["O", 0.0119, 0.0271, 0.6062], ["Zn", 0.9306, 0.4295, 0.6807], ["Zn", 0.0176, 0.6172, 0.8864], ["Zn", 0.2771, 0.2, 0.8937], ["Zn", 0.621, 0.6047, 0.7889], ["O", 0.6575, 0.1682, 0.9197], ["O", 0.4439, 0.2943, 0.7229], ["O", 0.3033, 0.6447, 0.6072], ["O", 0.7819, 0.9453, 0.7208], ["Zn", 0.8676, 0.2988, 0.9308], ["Si", 0.1501, 0.8199, 0.8365], ["O", 0.4534, 0.0841, 0.7747], ["Zn", 0.8109, 0.0763, 0.6948], ["O", 0.1282, 0.2199, 0.659]]}, "structure_after_r2scan": {"lattice_angstrom": [[9.228, 5.328, 0.0], [-9.228, 5.328, 0.0], [0.0, 0.0, 47.873]], "sites_fractional": [["Si", 0.0007, 0.4987, 0.5701], ["Si", 0.1689, 0.8362, 0.5727], ["Si", 0.0016, 0.0051, 0.5721], ["Si", 0.1665, 0.3353, 0.5709], ["Si", 0.3305, 0.6643, 0.5725], ["Si", 0.336, 0.1694, 0.5733], ["Si", 0.5015, 0.5008, 0.572], ["Si", 0.6673, 0.8344, 0.5723], ["Si", 0.4998, 0.0003, 0.5724], ["Si", 0.6662, 0.3326, 0.5727], ["Si", 0.8359, 0.6702, 0.5731], ["Si", 0.8334, 0.1669, 0.5737], ["C", 0.1671, 0.6684, 0.559], ["C", 0.3344, 0.0014, 0.5595], ["C", 0.169, 0.1699, 0.5593], ["C", 0.3352, 0.5014, 0.559], ["C", 0.4984, 0.8317, 0.5601], ["C", 0.502, 0.335, 0.5594], ["C", 0.6686, 0.6681, 0.5597], ["C", 0.8327, 0.0005, 0.5594], ["C", 0.6666, 0.1668, 0.5598], ["C", 0.8338, 0.5013, 0.5601], ["C", 0.0018, 0.836, 0.5598], ["C", 0.9989, 0.3323, 0.5582], ["Si", 0.1671, 0.6674, 0.5197], ["Si", 0.3335, 0.0004, 0.5202], ["Si", 0.1672, 0.1673, 0.52], ["Si", 0.3338, 0.5003, 0.5197], ["Si", 0.4993, 0.8326, 0.5202], ["Si", 0.5001, 0.3332, 0.5201], ["Si", 0.6674, 0.6671, 0.5201], ["Si", 0.8331, 0.0001, 0.5201], ["Si", 0.6666, 0.1666, 0.5203], ["Si", 0.8331, 0.5002, 0.5201], ["Si", 0.0002, 0.8338, 0.5202], ["Si", 0.9992, 0.3324, 0.5195], ["C", 0.1667, 0.5, 0.5068], ["C", 0.3333, 0.8333, 0.5068], ["C", 0.1667, 1.0, 0.5068], ["C", 0.3333, 0.3333, 0.5068], ["C", 0.5, 0.6667, 0.5068], ["C", 0.5, 0.1667, 0.5068], ["C", 0.6667, 0.5, 0.5068], ["C", 0.8333, 0.8333, 0.5068], ["C", 0.6667, 1.0, 0.5068], ["C", 0.8333, 0.3333, 0.5068], ["C", 0.0, 0.6667, 0.5068], ["C", 0.0, 0.1667, 0.5068], ["Si", 0.1667, 0.5, 0.4672], ["Si", 0.3333, 0.8333, 0.4672], ["Si", 0.1667, 1.0, 0.4672], ["Si", 0.3333, 0.3333, 0.4672], ["Si", 0.5, 0.6667, 0.4672], ["Si", 0.5, 0.1667, 0.4672], ["Si", 0.6667, 0.5, 0.4672], ["Si", 0.8333, 0.8333, 0.4672], ["Si", 0.6667, 1.0, 0.4672], ["Si", 0.8333, 0.3333, 0.4672], ["Si", 0.0, 0.6667, 0.4672], ["Si", 0.0, 0.1667, 0.4672], ["C", 0.1667, 0.6667, 0.4541], ["C", 0.3333, 0.0, 0.4541], ["C", 0.1667, 0.1667, 0.4541], ["C", 0.3333, 0.5, 0.4541], ["C", 0.5, 0.8333, 0.4541], ["C", 0.5, 0.3333, 0.4541], ["C", 0.6667, 0.6667, 0.4541], ["C", 0.8333, 0.0, 0.4541], ["C", 0.6667, 0.1667, 0.4541], ["C", 0.8333, 0.5, 0.4541], ["C", 0.0, 0.8333, 0.4541], ["C", 0.0, 0.3333, 0.4541], ["Si", 0.1667, 0.6667, 0.4146], ["Si", 0.3333, 0.0, 0.4146], ["Si", 0.1667, 0.1667, 0.4146], ["Si", 0.3333, 0.5, 0.4146], ["Si", 0.5, 0.8333, 0.4146], ["Si", 0.5, 0.3333, 0.4146], ["Si", 0.6667, 0.6667, 0.4146], ["Si", 0.8333, 0.0, 0.4146], ["Si", 0.6667, 0.1667, 0.4146], ["Si", 0.8333, 0.5, 0.4146], ["Si", 0.0, 0.8333, 0.4146], ["Si", 0.0, 0.3333, 0.4146], ["C", 1.0, 0.5, 0.4016], ["C", 0.1667, 0.8333, 0.4016], ["C", 0.0, 0.0, 0.4016], ["C", 0.1667, 0.3333, 0.4016], ["C", 0.3333, 0.6667, 0.4016], ["C", 0.3333, 0.1667, 0.4016], ["C", 0.5, 0.5, 0.4016], ["C", 0.6667, 0.8333, 0.4016], ["C", 0.5, 1.0, 0.4016], ["C", 0.6667, 0.3333, 0.4016], ["C", 0.8333, 0.6667, 0.4016], ["C", 0.8333, 0.1667, 0.4016], ["Si", 1.0, 0.5, 0.3621], ["Si", 0.1667, 0.8333, 0.3621], ["Si", 0.0, 0.0, 0.3621], ["Si", 0.1667, 0.3333, 0.3621], ["Si", 0.3333, 0.6667, 0.3621], ["Si", 0.3333, 0.1667, 0.3621], ["Si", 0.5, 0.5, 0.3621], ["Si", 0.6667, 0.8333, 0.3621], ["Si", 0.5, 1.0, 0.3621], ["Si", 0.6667, 0.3333, 0.3621], ["Si", 0.8333, 0.6667, 0.3621], ["Si", 0.8333, 0.1667, 0.3621], ["C", 0.1667, 0.6667, 0.3489], ["C", 0.3333, 0.0, 0.3489], ["C", 0.1667, 0.1667, 0.3489], ["C", 0.3333, 0.5, 0.3489], ["C", 0.5, 0.8333, 0.3489], ["C", 0.5, 0.3333, 0.3489], ["C", 0.6667, 0.6667, 0.3489], ["C", 0.8333, 0.0, 0.3489], ["C", 0.6667, 0.1667, 0.3489], ["C", 0.8333, 0.5, 0.3489], ["C", 0.0, 0.8333, 0.3489], ["C", 0.0, 0.3333, 0.3489], ["H", 0.1667, 0.6667, 0.3265], ["H", 0.3333, 0.0, 0.3265], ["H", 0.1667, 0.1667, 0.3265], ["H", 0.3333, 0.5, 0.3265], ["H", 0.5, 0.8333, 0.3265], ["H", 0.5, 0.3333, 0.3265], ["H", 0.6667, 0.6667, 0.3265], ["H", 0.8333, 0.0, 0.3265], ["H", 0.6667, 0.1667, 0.3265], ["H", 0.8333, 0.5, 0.3265], ["H", 0.0, 0.8333, 0.3265], ["H", 0.0, 0.3333, 0.3265], ["Si", 0.9998, 0.4995, 0.9997], ["Si", 0.1686, 0.8394, 0.999], ["Si", 0.9924, 0.9953, 0.9991], ["Si", 0.1671, 0.3309, 0.0003], ["Si", 0.3324, 0.6652, 0.9997], ["Si", 0.3311, 0.1674, 0.0019], ["Si", 0.499, 0.4985, 0.0023], ["Si", 0.6644, 0.8336, 0.0008], ["Si", 0.5042, 0.999, 0.0016], ["Si", 0.6584, 0.3215, 0.9994], ["Si", 0.8305, 0.6622, 0.9999], ["Si", 0.8359, 0.1689, 0.9981], ["C", 0.1667, 0.6696, 0.0119], ["C", 0.3351, 0.0015, 0.0128], ["C", 0.1611, 0.1617, 0.0133], ["C", 0.332, 0.4992, 0.0136], ["C", 0.497, 0.83, 0.0136], ["C", 0.4999, 0.3323, 0.014], ["C", 0.6663, 0.6657, 0.0133], ["C", 0.8312, 0.0003, 0.0129], ["C", 0.6687, 0.1656, 0.0137], ["C", 0.8282, 0.4934, 0.0117], ["C", 0.9984, 0.8311, 0.0122], ["C", 0.0027, 0.3348, 0.0125], ["Si", 0.1669, 0.6675, 0.0521], ["Si", 0.3334, 0.0, 0.0526], ["Si", 0.1646, 0.1653, 0.0527], ["Si", 0.3326, 0.5, 0.0529], ["Si", 0.4994, 0.8326, 0.0528], ["Si", 0.5006, 0.3332, 0.0531], ["Si", 0.6668, 0.6666, 0.0528], ["Si", 0.833, 0.0005, 0.0523], ["Si", 0.6677, 0.1669, 0.0527], ["Si", 0.8318, 0.498, 0.0521], ["Si", 0.9997, 0.833, 0.0522], ["Si", 0.0006, 0.3333, 0.0522], ["C", 0.1667, 0.5, 0.0656], ["C", 0.3333, 0.8333, 0.0656], ["C", 0.1667, 1.0, 0.0656], ["C", 0.3333, 0.3333, 0.0656], ["C", 0.5, 0.6667, 0.0656], ["C", 0.5, 0.1667, 0.0656], ["C", 0.6667, 0.5, 0.0656], ["C", 0.8333, 0.8333, 0.0656], ["C", 0.6667, 1.0, 0.0656], ["C", 0.8333, 0.3333, 0.0656], ["C", 0.0, 0.6667, 0.0656], ["C", 0.0, 0.1667, 0.0656], ["Si", 0.1667, 0.5, 0.1052], ["Si", 0.3333, 0.8333, 0.1052], ["Si", 0.1667, 1.0, 0.1052], ["Si", 0.3333, 0.3333, 0.1052], ["Si", 0.5, 0.6667, 0.1052], ["Si", 0.5, 0.1667, 0.1052], ["Si", 0.6667, 0.5, 0.1052], ["Si", 0.8333, 0.8333, 0.1052], ["Si", 0.6667, 1.0, 0.1052], ["Si", 0.8333, 0.3333, 0.1052], ["Si", 0.0, 0.6667, 0.1052], ["Si", 0.0, 0.1667, 0.1052], ["C", 0.1667, 0.6667, 0.1184], ["C", 0.3333, 0.0, 0.1184], ["C", 0.1667, 0.1667, 0.1184], ["C", 0.3333, 0.5, 0.1184], ["C", 0.5, 0.8333, 0.1184], ["C", 0.5, 0.3333, 0.1184], ["C", 0.6667, 0.6667, 0.1184], ["C", 0.8333, 0.0, 0.1184], ["C", 0.6667, 0.1667, 0.1184], ["C", 0.8333, 0.5, 0.1184], ["C", 0.0, 0.8333, 0.1184], ["C", 0.0, 0.3333, 0.1184], ["Si", 0.1667, 0.6667, 0.1578], ["Si", 0.3333, 0.0, 0.1578], ["Si", 0.1667, 0.1667, 0.1578], ["Si", 0.3333, 0.5, 0.1578], ["Si", 0.5, 0.8333, 0.1578], ["Si", 0.5, 0.3333, 0.1578], ["Si", 0.6667, 0.6667, 0.1578], ["Si", 0.8333, 0.0, 0.1578], ["Si", 0.6667, 0.1667, 0.1578], ["Si", 0.8333, 0.5, 0.1578], ["Si", 0.0, 0.8333, 0.1578], ["Si", 0.0, 0.3333, 0.1578], ["C", 1.0, 0.5, 0.1708], ["C", 0.1667, 0.8333, 0.1708], ["C", 0.0, 0.0, 0.1708], ["C", 0.1667, 0.3333, 0.1708], ["C", 0.3333, 0.6667, 0.1708], ["C", 0.3333, 0.1667, 0.1708], ["C", 0.5, 0.5, 0.1708], ["C", 0.6667, 0.8333, 0.1708], ["C", 0.5, 1.0, 0.1708], ["C", 0.6667, 0.3333, 0.1708], ["C", 0.8333, 0.6667, 0.1708], ["C", 0.8333, 0.1667, 0.1708], ["Si", 1.0, 0.5, 0.2104], ["Si", 0.1667, 0.8333, 0.2104], ["Si", 0.0, 0.0, 0.2104], ["Si", 0.1667, 0.3333, 0.2104], ["Si", 0.3333, 0.6667, 0.2104], ["Si", 0.3333, 0.1667, 0.2104], ["Si", 0.5, 0.5, 0.2104], ["Si", 0.6667, 0.8333, 0.2104], ["Si", 0.5, 1.0, 0.2104], ["Si", 0.6667, 0.3333, 0.2104], ["Si", 0.8333, 0.6667, 0.2104], ["Si", 0.8333, 0.1667, 0.2104], ["C", 0.1667, 0.6667, 0.2236], ["C", 0.3333, 0.0, 0.2236], ["C", 0.1667, 0.1667, 0.2236], ["C", 0.3333, 0.5, 0.2236], ["C", 0.5, 0.8333, 0.2236], ["C", 0.5, 0.3333, 0.2236], ["C", 0.6667, 0.6667, 0.2236], ["C", 0.8333, 0.0, 0.2236], ["C", 0.6667, 0.1667, 0.2236], ["C", 0.8333, 0.5, 0.2236], ["C", 0.0, 0.8333, 0.2236], ["C", 0.0, 0.3333, 0.2236], ["H", 0.1667, 0.6667, 0.2459], ["H", 0.3333, 0.0, 0.2459], ["H", 0.1667, 0.1667, 0.2459], ["H", 0.3333, 0.5, 0.2459], ["H", 0.5, 0.8333, 0.2459], ["H", 0.5, 0.3333, 0.2459], ["H", 0.6667, 0.6667, 0.2459], ["H", 0.8333, 0.0, 0.2459], ["H", 0.6667, 0.1667, 0.2459], ["H", 0.8333, 0.5, 0.2459], ["H", 0.0, 0.8333, 0.2459], ["H", 0.0, 0.3333, 0.2459], ["O", 0.122, 0.4502, 0.6519], ["Si", 0.9517, 0.6161, 0.7944], ["Zn", 0.9203, 0.1451, 0.6385], ["O", 0.585, 0.1567, 0.651], ["O", 0.4937, 0.668, 0.8725], ["Zn", 0.9368, 0.2058, 0.8041], ["O", 0.5494, 0.542, 0.7213], ["Zn", 0.1233, 0.4686, 0.7815], ["O", 0.4568, 0.544, 0.8117], ["O", 0.397, 0.0509, 0.9299], ["O", 0.339, 0.9211, 0.6525], ["O", 0.5233, 0.0044, 0.9679], ["O", 0.2783, 0.604, 0.7599], ["O", 0.6147, 0.6689, 0.6504], ["O", 0.7973, 0.8865, 0.8327], ["O", 0.0764, 0.3036, 0.7551], ["Zn", 0.1902, 0.1142, 0.6306], ["Zn", 0.8463, 0.729, 0.8421], ["O", 0.1844, 0.7745, 0.9154], ["Si", 0.9202, 0.5793, 0.7272], ["O", 0.1927, 0.3268, 0.9656], ["Si", 0.5907, 0.4239, 0.7317], ["Zn", 0.661, 0.7332, 0.7301], ["O", 0.8333, 0.1709, 0.607], ["O", 0.9111, 0.1448, 0.86], ["O", 0.1909, 0.2569, 0.8712], ["O", 0.4971, 0.991, 0.6062], ["Si", 0.5119, 0.5049, 0.6391], ["O", 0.3449, 0.1763, 0.6067], ["Si", 0.7837, 0.976, 0.8592], ["O", 0.1147, 0.0984, 0.7307], ["O", 0.0654, 0.4285, 0.8735], ["O", 0.1717, 0.8359, 0.6067], ["O", 0.6895, 0.601, 0.8686], ["Zn", 0.2974, 0.3367, 0.808], ["Si", 0.564, 0.0356, 0.8008], ["O", 0.2636, 0.2217, 0.7746], ["O", 0.4409, 0.1498, 0.8757], ["Zn", 0.5039, 0.4937, 0.8474], ["O", 0.7373, 0.0864, 0.799], ["O", 0.5636, 0.8959, 0.6519], ["O", 0.3585, 0.4563, 0.6528], ["Si", 0.2245, 0.9269, 0.9315], ["O", 0.9757, 0.0608, 0.7823], ["O", 0.1461, 0.0103, 0.9185], ["O", 0.8476, 0.1819, 0.965], ["Si", 0.6603, 0.8307, 0.64], ["O", 0.0889, 0.6724, 0.6516], ["O", 0.412, 0.2827, 0.8329], ["Zn", 0.8044, 0.812, 0.9463], ["O", 0.5563, 0.3909, 0.6504], ["O", 0.247, 0.7181, 0.8443], ["O", 0.336, 0.191, 0.9679], ["O", 0.0925, 0.7692, 0.805], ["Si", 0.4978, 0.9932, 0.6396], ["O", 0.6725, 0.3391, 0.6067], ["Si", 0.3429, 0.3333, 0.9533], ["O", 0.8111, 0.6178, 0.8076], ["O", 0.8214, 0.6562, 0.9654], ["Zn", 0.1742, 0.4841, 0.7284], ["O", 0.0116, 0.5051, 0.7149], ["Zn", 0.1656, 0.6485, 0.9453], ["Zn", 0.8333, 0.5177, 0.9438], ["Si", 0.5559, 0.1301, 0.9453], ["O", 0.2163, 0.3827, 0.6996], ["O", 0.3319, 0.6596, 0.9648], ["O", 0.8424, 0.6746, 0.6078], ["Zn", 0.4451, 0.6952, 0.7823], ["Zn", 0.9863, 0.9073, 0.7184], ["O", 0.4801, 0.4826, 0.9673], ["Zn", 0.121, 0.5053, 0.8366], ["O", 0.6551, 0.8243, 0.967], ["O", 0.0004, 0.5089, 0.9656], ["O", 0.6647, 0.8319, 0.6064], ["O", 0.0998, 0.9266, 0.6515], ["Si", 0.201, 0.3658, 0.666], ["O", 0.4881, 0.8599, 0.8075], ["Si", 0.4104, 0.1356, 0.8419], ["Zn", 0.4594, 0.7861, 0.8456], ["Zn", 0.4965, 0.6654, 0.9464], ["O", 0.629, 0.9729, 0.8623], ["O", 0.0158, 0.4963, 0.6051], ["O", 0.5399, 0.1188, 0.828], ["Zn", 0.4312, 0.1948, 0.7652], ["O", 0.1799, 0.8574, 0.9642], ["Zn", 0.0534, 0.1164, 0.9346], ["Si", 0.1754, 0.8348, 0.6413], ["O", 0.633, 0.2896, 0.964], ["Si", 0.6465, 0.7044, 0.887], ["O", 0.5027, 0.506, 0.6058], ["O", 0.945, 0.6029, 0.761], ["Si", 0.0522, 0.2696, 0.8785], ["O", 0.6452, 0.747, 0.7713], ["O", 0.7822, 0.8753, 0.8857], ["O", 0.023, 0.735, 0.8584], ["Si", 0.1572, 0.4951, 0.619], ["O", 0.9819, 0.4894, 0.8061], ["O", 0.6398, 0.6788, 0.9207], ["Zn", 0.7759, 0.9173, 0.7909], ["O", 0.9755, 0.9805, 0.9647], ["O", 0.8216, 0.932, 0.6525], ["O", 0.5869, 0.4077, 0.7659], ["Si", 0.6522, 0.32, 0.6402], ["Si", 0.102, 0.1666, 0.7608], ["O", 0.7503, 0.4574, 0.7211], ["O", 0.0023, 0.2252, 0.9116], ["Zn", 0.2889, 0.2625, 0.7135], ["Zn", 0.5847, 0.0965, 0.8832], ["O", 0.3557, 0.338, 0.9211], ["Zn", 0.9208, 0.8507, 0.6307], ["O", 0.8974, 0.4662, 0.9132], ["O", 0.9618, 0.7295, 0.7131], ["O", 0.1615, 0.3561, 0.6052], ["Zn", 0.9183, 0.5774, 0.6302], ["O", 0.258, 0.9817, 0.8378], ["O", 0.8758, 0.2033, 0.6748], ["O", 0.8082, 0.4195, 0.6543], ["O", 0.1258, 0.3527, 0.8149], ["O", 0.0077, 0.019, 0.6059], ["Zn", 0.9234, 0.3949, 0.6816], ["Zn", 0.0267, 0.6003, 0.8864], ["Zn", 0.2934, 0.1879, 0.893], ["Zn", 0.6256, 0.568, 0.7888], ["O", 0.6656, 0.1602, 0.9198], ["O", 0.4574, 0.2618, 0.7228], ["O", 0.3021, 0.6391, 0.6074], ["O", 0.8067, 0.9123, 0.7195], ["Zn", 0.879, 0.2871, 0.93], ["Si", 0.1617, 0.8061, 0.8363], ["O", 0.4938, 0.0667, 0.7744], ["Zn", 0.8267, 0.044, 0.6941], ["O", 0.1199, 0.1988, 0.6571]]}, "definitions": "The barrier for holes is the channel's valence edge less the insulator's, and that for electrons is the insulator's conduction edge less the channel's. By our own rule, the glass's valence edge passes over one filled level for every 20 anions, which in oxides usually puts it 0.2 to 0.7 eV under the highest, and with nitrogen can put it further. Its conduction edge passes over up to as many empty levels that are spread over fewer than ten atoms.", "run_times": ["r²SCAN and HSE06 on the channel's crystal (8 atoms): 8 s on 16 vCPUs (Intel Xeon).", "melt, quench and vibrations of the glass with PET-MAD, 6 runs (127 atoms): 2,845 to 3,026 s each on 4 vCPUs (AMD EPYC).", "r²SCAN relaxation of the glass in the DFT code, 6 runs (127 atoms): 466 to 552 s each on 16 vCPUs (AMD EPYC, Intel Xeon).", "levels of the glass in the DFT code, once with HSE06 and twice with dielectric-dependent PBE0, 6 runs (127 atoms): 373 to 699 s each on 16 vCPUs (AMD EPYC).", "melt and quench of the insulator on the channel with PET-MAD, 10 runs (300 atoms): 920 to 1,855 s each on 16 vCPUs (AMD EPYC, Intel Xeon).", "r²SCAN relaxation of the stack in the DFT code, 10 runs (396 atoms): 322 to 882 s each on 16 vCPUs (Intel Xeon)."]}